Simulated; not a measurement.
{"formula": "AuGaS2", "space_group": "Cc", "property": "dielectric response", "method": {"name": "r²SCAN perturbation theory, at 0 K", "program": "dft", "known_error": "In our tests against measurements, in r²SCAN, electronic permittivities over 5, in transition metals' compounds, were typically 16% too high (12 crystals), and static ones under 20 in those compounds were 13% off (10, mostly measured at room temperature)."}, "notes": ["The indices and the reflectance, at normal incidence, hold well below the gap and above the vibrations, and the polarisability is by Clausius and Mossotti's relation. A single permittivity is a mean over directions, and the single index and the reflectance follow from the mean electronic permittivity. The principal indices are listed lowest first, and the birefringence is their spread.", "Tensors have x along a and y in the plane of a and b, and a Born tensor is that of the atom at its site's listed position, with a row for each direction of the field. An element's sites are numbered in the structure's order.", "The listed frequencies are harmonic, at Γ and transverse, with each degenerate set given once. Stability away from Γ wasn't calculated.", "The static permittivity is for a cell that keeps its shape, so it leaves out any part from a piezoelectric strain.", "The values leave out spin–orbit coupling.", "The remaining notes are on the crystal's structure and ground state.", "The gap in r²SCAN is typically 20 to 30% too narrow, by our tests.", "With spin–orbit coupling a gap in r²SCAN is usually too narrow, so it needn't be nearer the real one than the gap without."], "caution": "Some of these results are doubtful; see the notes after them.", "values": {"static_permittivity": 9.35, "electronic_permittivity": 6.87, "ionic_permittivity": 2.48, "refractive_index": 2.62, "principal_refractive_indices": [2.551, 2.565, 2.741], "birefringence": 0.189, "reflectance_below_the_gap": 0.2, "electronic_polarisability_Å3_per_formula_unit": 13.9, "static_permittivity_tensor": [[9.63, 0, 1.01], [0, 8.47, 0], [1.01, 0, 9.94]], "electronic_permittivity_tensor": [[7.34, 0, 0.38], [0, 6.58, 0], [0.38, 0, 6.68]], "born_charges_e": [{"site": "Au", "mean": 0.49, "tensor": [[0.53, -0.17, 0.05], [-0.1, 0.48, -0.26], [0.02, -0.26, 0.46]]}, {"site": "Ga", "mean": 2.84, "tensor": [[3.08, 0.02, 0], [0.58, 2.69, -0.35], [0.49, 0.57, 2.74]]}, {"site": "S1", "mean": -1.62, "tensor": [[-1.76, -0.36, 0.37], [-0.38, -1.54, 0.52], [0.17, 0.46, -1.56]]}, {"site": "S2", "mean": -1.71, "tensor": [[-1.84, 0.36, -0.42], [0.15, -1.63, 0.45], [-0.68, 0.55, -1.64]]}], "infrared_active_frequencies_cm-1": [58, 62, 70, 75, 91, 111, 131, 135, 146, 204, 228, 276, 291, 301, 316, 325, 337, 345, 350, 369, 400], "permittivity_that_each_adds": [0.01, 0.07, 0.0, 0.09, 0.04, 0.34, 0.02, 0.14, 0.03, 0.15, 0.0, 0.38, 0.18, 0.13, 0.2, 0.08, 0.05, 0.22, 0.06, 0.28, 0.01], "other_optical_frequencies_cm-1": [], "highest_polar_longitudinal_frequency_cm-1": 401}, "structure": {"cell": {"a": 8.648, "b": 8.611, "c": 6.265, "beta": 131.18}, "sites": [["Au", "4a", 0, 0.0125, 0], ["Ga", "4a", 0.0865, 0.3797, 0.4597], ["S", "4a", 0.1691, 0.38, 0.1793], ["S", "4a", 0.2568, 0.1706, 0.7707]], "relaxed_in": "r²SCAN", "starting_structure": "a calculated one from the Alexandria database"}, "ground_state": {"method": "r²SCAN", "program": "dft", "energy_above_hull_meV_per_atom": 34, "magnetic_order": "none"}, "notes_on_the_results": {"notes": ["The k-mesh may be coarse for the vibrations. It wasn't refined further, since a small error in their forces would change the static permittivity by under 4%.", "Of the 2.48 that the ions add to the mean permittivity, 0.38 comes from the vibration at 276 cm⁻¹ (kinetic energy 86% S), 0.34 from that at 111 cm⁻¹ (56% Ga, 26% Au and 17% S) and 0.28 from that at 369 cm⁻¹ (85% S and 13% Ga). The polar vibrations' mean frequency, weighted by what each adds and taken over inverse squares, is 174 cm⁻¹. That leaves out those under 75 cm⁻¹, which together add only 0.07.", "The lowest optical vibration's kinetic energy is 95% Au, and the highest one's 89% S.", "The remaining notes are on the crystal's structure and ground state.", "Learned potentials relaxed some other structures of this formula and put them higher, and DFT didn't calculate them, so one may still be lower."]}, "run_times": {"this_property": ["r²SCAN DFPT Γ-point phonons, permittivity and Born charges with their ground state (8 atoms, 100 k-points, further k-points of its own for the field's response): 90 s on 16 vCPUs (Intel Xeon)."]}}